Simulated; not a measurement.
{"formula": "K3USe4", "space_group": "P2/c", "property": "magnetic ordering temperature, exchange couplings and magnons", "method": {"name": "r²SCAN+rVV10 fit to collinear orders' energies, with a classical Monte Carlo", "program": "The DFT code and UppASD 6.0.2", "known_error": "Our tests had too few crystals with such spins to give its error."}, "notes": ["The couplings are from the energies of collinear orders, with the relaxed crystal held. 14 runs were made, in cells of up to 32 atoms. The k-meshes have 10 to 20 points.", "The Curie–Weiss temperature is much rougher than an ordering temperature, and can have the wrong sign where couplings compete.", "With the same couplings, quantum spins S would have mean-field and Curie–Weiss temperatures (S + 1)/S times as large as these classical ones.", "The remaining notes are on the crystal's structure and ground state.", "A partly filled 5f shell has several states in r²SCAN, and a calculation can end in one that is up to 0.1 eV per atom above the lowest, with another gap and another ranking of the magnetic orders.", "The ground state's moments on uranium are the spins alone, without the orbital moments that spin–orbit coupling brings. The real moments on uranium, and their order, may be quite different, or they may vanish.", "r²SCAN puts the filled 5f levels of uranium too high and the empty ones too low, so the real gap may be much wider than r²SCAN's.", "With spin–orbit coupling a gap in r²SCAN+rVV10 is usually too narrow, so it needn't be nearer the real one than the gap without.", "r²SCAN+rVV10 can choose the wrong magnetic order, or give one to a crystal that really has none."], "caution": "Some of these results are doubtful; see the notes after them.", "values": {"neel_temperature_K": null}, "structure": {"cell": {"a": 7.972, "b": 9.02, "c": 7.441, "beta": 109.64}, "sites": [["K", "2e", 0, 0.113, 0.25], ["K", "2e", 0, 0.6173, 0.25], ["K", "2f", 0.5, 0.8851, 0.25], ["U", "2f", 0.5, 0.3765, 0.25], ["Se", "4g", 0.2774, 0.1695, 0.0385], ["Se", "4g", 0.3028, 0.3984, 0.5001]], "relaxed_in": "r²SCAN+rVV10", "starting_structure": "a calculated one from the Alexandria database"}, "ground_state": {"method": "r²SCAN+rVV10", "program": "dft", "energy_above_hull_meV_per_atom": 0, "magnetic_order": "antiferromagnetic"}, "notes_on_the_results": {"notes": ["Because of the f moments of U, none of the figures below is given as a value.", "They are fitted to E = −Σ J e·e over pairs of unit vectors, so a positive J favours parallel spins. There are 5 couplings, out to 8.0 Å, which take in those of longer bonds. Of the couplings, 3 are too small to tell from none, and taken as none. The fit misses the energies by 0.24 meV per spin, where those energies span 12 meV per spin. So large a misfit could hide weak couplings that matter, so the results are rough. The spins are U 1.0 μB, as their shares of the net moment when all are parallel. Spin–orbit coupling is left out, and the functional describes the f moments of U badly, so what follows may be far from the truth.", "The chief couplings in meV, each with the first atom's number of such neighbours and how their spins lie: U–U −5.53 (2 at 4.34 Å, opposed), −0.28 (2 at 7.97 Å, opposed).", "All of one atom's couplings add up to: U +11.6 meV. In such a sum each counts as positive where it favours this order. In the model, parallel spins lie 12 meV per spin above this order, with the structure held.", "In the model this order is stable against every small turn, so no spiral, canting or other order lies lower.", "In a classical Monte Carlo (UppASD) it orders at 8.9 K, against 45 K in mean field. In one direction its order has next to no stiffness, since its layers or chains are hardly coupled or since couplings cancel, and a lone layer or chain of such spins never quite orders. So the Monte Carlo's figure is only an estimate: the temperature at which the order spreads across the finite sample that was simulated, or across one of its layers. Whether and where the real crystal orders would depend on its anisotropy and on quantum fluctuations, which are left out. The Curie–Weiss temperature is −45 K for these classical spins.", "Magnons, by UppASD's linear spin-wave theory without anisotropy: their band is 23 meV wide, and long waves travel at 13 km/s in the fastest direction. The long waves' speed in the slowest direction couldn't be settled.", "The remaining notes are on the crystal's structure and ground state.", "The ground state's band edges weren't searched for again with spin–orbit coupling, so its gap with that may be too wide."]}, "run_times": {"this_property": ["r²SCAN+rVV10 single point, 12 runs (32 atoms, spin-polarised): from 19 s to 38 s (both of those: 12 k-points) on 16 vCPUs (Intel Xeon), summing to 5.1 min.", "r²SCAN+rVV10 single point, 2 runs (16 atoms, 20 k-points, spin-polarised): 29 to 46 s each on 4 vCPUs (Intel Xeon).", "UppASD, classical Heisenberg Monte Carlo temperature scan with the model's ground state and spin waves (4 spins and 8 couplings per cell, supercells of some thousands of spins): 20 s on 16 vCPUs (Intel Xeon).", "Together these used 92 vCPU-minutes."]}}